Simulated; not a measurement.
{"material": "amorphous Si₇₃Ca₁₆Al₁₁ oxide", "family": "silicate glasses and oxynitrides", "design": {"base": "Si", "second": "Ca", "second_percent": 16, "third": "Al", "third_percent": 11, "fourth": null, "fourth_percent": 0, "nitrogen": 0}, "nominal_atomic_percent": {"Al": 3.95, "Ca": 5.75, "O": 64.09, "Si": 26.21}, "method": "One cell of this glass, which learned potentials quenched from the melt and DFT then relaxed. One cell's values scatter about the glass's. Springs kept the hot anions from pairing. So fast a quench leaves more disorder than a real glass has, and the composition may really crystallise or unmix. VASP then calculated the cells in r²SCAN+rVV10 at one k-point, without spin. A cell counts as relaxed if no force is over 0.15 eV/Å. A learned potential proposes how the ions follow a strain or a field, and directions in which it slides are pinned. That can leave one cell's modulus a fifth too high. The moduli are Voigt's averages, an upper bound. Neighbours are counted within 1.32 times the cation's usual distance to its three nearest anions, and their means are over the cations. The mean bond length averages each kind of bond's median. The formation energy is from the elements' crystals and molecules, whose runs had their own cutoff and k-meshes, with no correction. The electrons' responses are plain r²SCAN's. The spectrum is of independent electrons on a finer mesh, with the empty bands raised by HSE06's shift. Tauc's line is fitted where α is 30,000 to 200,000 per cm, and no gap is given where it ends well below the cells' lowest transitions. The index is at 633 nm, from ε∞ in a finite field, with that spectrum's dispersion.", "check_against_measurements": {"summary": "Against measurements on dense films and bulk glasses of oxides and oxynitrides, this method's mean error, and its root-mean-square error in a change, were: density 1% low and 5% (45 cases); Young's modulus 18% low and 21% (29 cases); index 1% high and 3% (34 cases); dielectric constant κ 3% low and 37% (76 cases); Tauc gap 13% low and 23% (31 cases, and 1 with no value). Over amorphous materials of all sorts, they were 1% high and 2% for 50 bond lengths, and 1% high and 13% for 53 coordination numbers. No formation energy or thermal conductivity was compared.", "properties": {"density": {"bar": "met", "least_change_taken_as_resolved": "12%"}, "Young's modulus": {"bar": "missed, with an error in a change of 21% (23% among films), against a bar of 11% and 64% for predicting no change", "least_change_taken_as_resolved": "26%"}, "refractive index": {"bar": "missed, with an error in a change of 4.1% among films, against a bar of 3.5% and 19% for predicting no change", "least_change_taken_as_resolved": "7%"}, "dielectric constant κ": {"bar": "missed, with an error in a change of 37% (45% among films), against a bar of 15% and 90% for predicting no change", "least_change_taken_as_resolved": "57%"}, "Tauc gap": {"bar": "missed, with an error in a change of 23%, against a bar of 9% and 39% for predicting no change", "least_change_taken_as_resolved": "26%"}, "mean bond length": {"bar": "missed, with an error in a change of 2.7% among films, against a bar of 2% and 22% for predicting no change", "least_change_taken_as_resolved": "4%"}, "mean coordination number": {"bar": "missed, with an error in a change of 13% (15% among films), against a bar of 10% and 69% for predicting no change", "least_change_taken_as_resolved": "17%"}}}, "atoms_in_the_cell": {"Al": 4, "Ca": 6, "O": 64, "Si": 26}, "density_g_per_cm3": 2.288, "youngs_modulus_gpa": 58.423, "mean_coordination": 4.167, "mean_bond_length_angstrom": 1.777, "formation_energy_ev_per_atom": -3.063, "static_dielectric_constant": 4.935, "refractive_index": 1.496, "tauc_gap_ev": 6.784, "bulk_modulus_gpa": 35.994, "shear_modulus_gpa": 23.759, "electronic_dielectric_constant": 2.21, "hse06_gap_between_levels_at_gamma_ev": 5.615, "failures": [], "structure_from_the_learned_potential": {"cubic_cell_side_angstrom": 11.458, "positions_angstrom": {"Al": [[9.139, 9.683, 8.626], [2.708, 1.831, 5.178], [7.115, 6.675, 0.738], [3.261, 10.678, 5.344]], "Ca": [[9.833, 8.323, 11.287], [8.107, 6.936, 6.141], [4.659, 4.902, 10.741], [9.154, 9.962, 5.142], [0.183, 9.449, 3.056], [1.375, 2.507, 10.119]], "O": [[3.382, 1.585, 1.871], [10.391, 2.477, 4.36], [5.098, 1.646, 7.22], [2.774, 2.118, 8.551], [9.87, 2.8, 11.415], [6.746, 4.967, 0.789], [9.205, 11.02, 7.506], [3.889, 2.924, 4.665], [4.832, 9.056, 1.935], [10.634, 8.744, 8.857], [10.028, 8.224, 6.349], [9.586, 8.582, 3.243], [7.248, 8.94, 5.732], [8.959, 6.744, 1.334], [5.806, 3.822, 3.045], [5.507, 2.762, 0.696], [8.37, 6.33, 4.055], [4.826, 5.402, 4.849], [11.093, 4.259, 6.378], [8.1, 0.908, 0.161], [5.417, 8.053, 9.024], [7.079, 7.828, 2.242], [10.401, 1.796, 6.874], [8.788, 4.631, 7.383], [1.764, 10.833, 1.759], [3.665, 7.858, 7.104], [5.1, 7.97, 4.55], [10.732, 3.806, 9.065], [10.663, 6.273, 8.116], [0.617, 0.784, 11.231], [2.968, 0.574, 6.447], [2.794, 7.971, 0.692], [7.004, 6.12, 8.433], [3.866, 6.648, 2.676], [4.152, 0.914, 10.964], [4.918, 10.382, 5.503], [4.173, 9.77, 10.862], [7.726, 1.604, 6.832], [4.103, 11.194, 8.658], [10.817, 11.265, 4.093], [2.812, 7.941, 9.515], [4.093, 5.747, 8.86], [9.059, 1.772, 9.088], [1.059, 7.682, 7.07], [3.11, 3.343, 11.336], [8.28, 4.22, 9.903], [1.541, 9.839, 10.719], [5.244, 6.917, 0.436], [1.21, 2.433, 5.602], [0.892, 1.643, 2.814], [7.575, 7.433, 10.655], [6.323, 11.118, 10.12], [6.599, 10.056, 3.554], [2.148, 9.371, 5.385], [11.037, 9.846, 0.919], [6.308, 3.371, 5.57], [6.478, 3.551, 8.181], [8.776, 10.176, 10.291], [7.932, 8.487, 8.29], [2.746, 0.365, 4.032], [9.885, 1.209, 2.097], [7.936, 2.88, 1.831], [2.636, 6.886, 4.96], [7.158, 10.079, 0.938]], "Si": [[9.471, 3.109, 9.897], [8.964, 1.939, 1.035], [2.814, 8.89, 10.791], [4.113, 6.724, 4.277], [4.001, 2.172, 0.494], [6.387, 2.51, 6.924], [2.197, 0.738, 2.522], [6.53, 3.633, 1.633], [8.679, 7.302, 2.862], [6.947, 7.606, 9.174], [10.856, 1.249, 3.385], [3.703, 1.086, 7.842], [6.406, 9.329, 2.141], [0.764, 10.783, 0.341], [4.206, 7.629, 1.43], [2.354, 7.954, 6.164], [4.702, 11.102, 10.15], [4.008, 7.298, 8.605], [7.592, 4.643, 8.499], [5.947, 9.318, 4.923], [10.397, 4.752, 7.726], [9.095, 1.166, 7.571], [5.169, 3.857, 4.52], [10.984, 7.802, 7.561], [7.602, 10.939, 11.091], [11.143, 2.738, 5.776]]}}, "structure_relaxed_by_dft": {"cubic_cell_side_angstrom": 11.513, "positions_angstrom": {"Al": [[9.177, 9.715, 8.668], [2.716, 1.842, 5.199], [7.137, 6.701, 0.752], [3.298, 10.75, 5.353]], "Ca": [[9.843, 8.358, 11.344], [8.137, 6.997, 6.174], [4.663, 4.929, 10.837], [9.203, 10.011, 5.169], [0.134, 9.49, 3.02], [1.396, 2.486, 10.145]], "O": [[3.375, 1.567, 1.852], [10.439, 2.467, 4.387], [5.163, 1.635, 7.3], [2.8, 2.105, 8.581], [9.898, 2.808, 11.455], [6.76, 4.991, 0.811], [9.227, 11.066, 7.562], [3.89, 2.941, 4.676], [4.86, 9.112, 1.95], [10.674, 8.773, 8.893], [10.07, 8.267, 6.386], [9.594, 8.658, 3.234], [7.292, 9.009, 5.77], [8.977, 6.781, 1.352], [5.84, 3.818, 3.067], [5.505, 2.789, 0.713], [8.392, 6.411, 4.092], [4.845, 5.42, 4.846], [11.129, 4.243, 6.409], [8.154, 0.887, 0.158], [5.456, 8.109, 9.078], [7.099, 7.868, 2.245], [10.446, 1.775, 6.903], [8.834, 4.684, 7.428], [1.738, 10.886, 1.771], [3.692, 7.895, 7.175], [5.155, 8.0, 4.594], [10.765, 3.825, 9.098], [10.755, 6.295, 8.121], [0.611, 0.787, 11.286], [3.035, 0.593, 6.458], [2.822, 8.041, 0.707], [7.03, 6.149, 8.496], [3.875, 6.727, 2.712], [4.199, 0.92, 11.008], [4.956, 10.442, 5.493], [4.211, 9.829, 10.918], [7.779, 1.627, 6.85], [4.127, 11.24, 8.699], [10.855, 11.309, 4.077], [2.848, 7.991, 9.587], [4.148, 5.797, 8.95], [9.095, 1.785, 9.121], [1.071, 7.761, 7.101], [3.116, 3.335, 11.371], [8.321, 4.242, 9.941], [1.574, 9.905, 10.777], [5.262, 6.952, 0.462], [1.204, 2.4, 5.636], [0.888, 1.643, 2.831], [7.593, 7.458, 10.72], [6.359, 11.174, 10.167], [6.647, 10.085, 3.567], [2.212, 9.429, 5.439], [11.086, 9.883, 0.883], [6.308, 3.37, 5.596], [6.534, 3.576, 8.194], [8.8, 10.199, 10.336], [7.98, 8.503, 8.341], [2.758, 0.375, 4.044], [9.934, 1.238, 2.097], [7.952, 2.871, 1.809], [2.683, 6.935, 5.022], [7.186, 10.123, 0.937]], "Si": [[9.507, 3.121, 9.934], [9.001, 1.941, 1.025], [2.848, 8.954, 10.854], [4.147, 6.768, 4.314], [4.011, 2.17, 0.488], [6.427, 2.519, 6.954], [2.192, 0.736, 2.533], [6.55, 3.642, 1.644], [8.696, 7.361, 2.875], [6.981, 7.637, 9.232], [10.899, 1.252, 3.39], [3.746, 1.081, 7.874], [6.44, 9.376, 2.146], [0.766, 10.836, 0.334], [4.228, 7.685, 1.45], [2.392, 8.011, 6.219], [4.737, 11.157, 10.19], [4.045, 7.346, 8.677], [7.631, 4.676, 8.539], [5.991, 9.366, 4.943], [10.451, 4.774, 7.753], [9.133, 1.163, 7.607], [5.182, 3.866, 4.534], [11.045, 7.841, 7.59], [7.636, 10.98, 11.14], [11.191, 2.721, 5.806]]}}, "run_times": ["melt and quench on the learned potential PET-MAD-S 1.6, 6 runs (98 to 103 atoms): 3,643 to 4,007 s each on 4 vCPUs (AMD EPYC, Intel Xeon).", "r²SCAN+rVV10 relaxation in VASP, 6 runs (98 to 103 atoms): 202 to 1,079 s each on 16 vCPUs (AMD EPYC, Intel Xeon).", "r²SCAN response to a field in VASP, 4 runs (98 to 100 atoms): 882 to 1,726 s each on 16 vCPUs (AMD EPYC, Intel Xeon).", "r²SCAN response to a field in VASP (again, by damped steps, as the Born charges had missed their sum rule), 3 runs (100 atoms): 2,547 to 3,346 s each on 16 vCPUs (AMD EPYC).", "r²SCAN+rVV10 force constants in VASP, 4 runs (98 to 100 atoms): 485 to 1,166 s each on 16 vCPUs (AMD EPYC).", "r²SCAN+rVV10 elastic constants in VASP, 6 runs (98 to 103 atoms): 692 to 1,265 s each on 16 vCPUs (AMD EPYC, Intel Xeon).", "HSE06 levels in VASP, 4 runs (98 to 100 atoms): 129 to 198 s each on 16 vCPUs (AMD EPYC, Intel Xeon).", "r²SCAN optical spectrum in VASP, 4 runs (98 to 100 atoms): 388 to 787 s each on 16 vCPUs (AMD EPYC, Intel Xeon)."]}